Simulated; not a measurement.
{"material": "P6/mmm NbB₂(10-11) on P6₃/mcm Ti₅Si₃(10-10)", "family": "joints between two conductors", "design": {"substrate": "Ti5Si3", "film": "NbB2", "fit": 1}, "method": "One abrupt interface between two stoichiometric slabs in vacuum, at 0 K, with the film strained to the substrate. Each crystal was relaxed beforehand in r²SCAN+rVV10 in VASP. The learned potential PET-MAD ranked its faces and endings, and with D3 chose the arrangement, and but for a ferromagnet set the film's thinning and inner displacements and each slab's far face, which DFT holds as they are. r²SCAN+rVV10 in our DFT code (PAW, 480 eV, dipole correction) relaxed up to 6 Å on each side of the interface, and the same atoms of each slab alone, for up to three pairs of endings. The values are those of the pair with the highest work of separation less what its two cuts cost in the potential.", "check_against_measurements": {"summary": "The works were compared with published values for 30 pairs. The 6 pairs of solid elements, whose values rest on estimated surface energies, were 0.27 J/m² off (root mean square), but the 24 of a metal on a carbide, nitride or boride, mostly measured as liquid drops and then raised by 28% (the median by which the solid metals' calculated surface energies exceed their liquids' measured surface tensions), were 1.3 J/m² too high on average, and their differences hardly beat predicting none (1.15 against 1.26 J/m²). The work functions of 41 faces, nearly all of elements, were 0.31 eV off, and 0.11 eV too low on average. Works between other compounds, and the distance, are unchecked. About a fifth of the library was added after this comparison: most of its magnets, ordered alloys and semimetals, every crystal of over 24 atoms, and those with Pr, Nd or a noble gas.", "properties": {"work of separation": {"bar": "missed, with an error in a change of 1.18 J/m², against a bar of 0.45 and 1.44 for predicting no change", "least_change_taken_as_resolved": "1.45 J/m²"}, "contact potential": {"bar": "missed, with an error in a change of 0.41 eV, against a bar of 0.30 and 0.82 for predicting no change", "least_change_taken_as_resolved": "0.45 eV"}}}, "known_limit": "Where a line on other endings gives only their values, their warnings weren't printed. Such an ending may have a field, charge in its bands, next to no gap or rearranged atoms, as about half of those in a test of junctions did.", "warnings": ["Nothing tests whether the two crystals would react, or whether this interface could be grown. Other faces, endings or oxygen contents can give very different values."], "substrate": {"formula": "Ti5Si3", "space_group": "P6_3/mcm", "lattice_lengths_A": [7.44, 7.44, 5.104], "face": "(10-10)", "cells_in_the_ending": 1, "outer_planes_before_relaxing": "Ti₂, Ti₂ at 0.5 Å, Si₂ at 0.9 Å, Si₂ at 2.3 Å", "bare_work_function_eV": 3.68}, "film": {"formula": "NbB2", "space_group": "P6/mmm", "lattice_lengths_A": [3.098, 3.098, 3.32], "face": "(10-11)", "cells_in_the_ending": 1, "outer_planes_before_relaxing": "B, Nb at 0.3 Å, B at 0.7 Å, B at 2.1 Å", "bare_work_function_eV": 4.39}, "fit": "6 cells of NbB₂(10-11) on 2 of Ti₅Si₃(10-10), with [1-210] along [1-213], in 75.9 Å² and 172 atoms; the film is strained by −0.5% and −3.8% in the plane and +1.0% along its normal", "values": {"work_of_separation_J_per_m2": 4.25, "shortest_distance_across_A": 2.13, "contact_potential_eV": 0.71}, "standard_errors": {}, "definitions": {"work_of_separation_J_per_m2": "The energy to part the interface into two relaxed slabs, with the film still strained.", "shortest_distance_across_A": "The shortest distance between an atom of the substrate and one of the film.", "contact_potential_eV": "The film's work function less the substrate's, on the bare faces that join."}, "search": ["the learned potential PET-MAD, with D3's dispersion, relaxed 30 placings of 3 pairs of endings, and has a work of separation of 4.67 J/m² for this one", "Ti₅Si₃ ends, before relaxing and in one cell of its face, in Ti₂, Ti₂ at 0.5 Å, Si₂ at 0.9 Å, Si₂ at 2.3 Å", "NbB₂ ends, before relaxing and in one cell of its face, in B, Nb at 0.3 Å, B at 0.7 Å, B at 2.1 Å"], "other_endings": ["in the same DFT with Ti₅Si₃ ending in Ti₂Si₂, Ti₂ at 1.6 Å, Ti₂ at 2.1 Å, Si₂ at 2.5 Å, which ranks 0.97 J/m² behind: contact potential +0.41 eV and work of separation 3.27 J/m²", "in the same DFT with Ti₅Si₃ ending in Si₂, Ti₂ at 0.4 Å, Ti₂ at 0.9 Å, Ti₂Si₂ at 2.5 Å, which ranks 0.98 J/m² behind: contact potential −0.26 eV and work of separation 3.24 J/m²"], "bonding": "shortest distance across 2.13 Å (B–Ti, the film's atom first); contacts within 1.17 times their covalent radii and 0.7 Å of both atoms' shortest: B–Ti 22.4 per nm² at 2.13–2.76 Å, Nb–Ti 6.6 per nm² at 2.82–2.98 Å, Nb–Si 5.3 per nm² at 2.89–3.13 Å", "structure": {"cell_A": [[5.104, 7.44, 0.0], [-5.104, 7.44, 0.0], [0.0, 0.0, 38.4]], "symbols": "Ti Ti Si Si Ti Ti Ti Ti Si Si Si Si Ti Ti Ti Ti Ti Ti Si Si Ti Ti Ti Ti Si Si Si Si Ti Ti Ti Ti Ti Ti Si Si Ti Ti Ti Ti Si Si Si Si Ti Ti Ti Ti Ti Ti Si Si Ti Ti Ti Ti Si Si Si Si Ti Ti Ti Ti B Nb B B Nb B B Nb B B Nb B B Nb B B Nb B B Nb B B Nb B B Nb B B Nb B B Nb B B Nb B B Nb B B Nb B B Nb B B Nb B B Nb B B Nb B B Nb B B Nb B B Nb B B Nb B B Nb B B Nb B B Nb B B Nb B B Nb B B Nb B B Nb B B Nb B B Nb B B Nb B B Nb B B Nb B B Nb B B Nb B", "substrate_atoms": 64, "positions_from_the_learned_potential_A": [[-1.28, 9.36, 7.28], [1.28, 5.53, 7.28], [-1.27, 11.97, 7.18], [1.26, 2.92, 7.18], [3.83, 6.5, 8.76], [-3.83, 8.38, 8.76], [-0.0, 3.72, 9.33], [2.55, 3.72, 9.32], [1.28, 5.99, 9.71], [-1.28, 8.89, 9.71], [-1.28, 12.62, 11.09], [1.28, 2.25, 11.09], [-0.0, 7.44, 11.48], [2.55, 7.44, 11.48], [1.28, 4.65, 12.0], [-1.28, 10.23, 12.0], [3.82, 5.58, 13.58], [-3.81, 9.29, 13.57], [-1.26, 8.23, 13.61], [1.25, 6.65, 13.59], [-1.23, 10.22, 15.19], [1.26, 4.64, 15.13], [-5.1, 7.45, 15.76], [-2.55, 7.45, 15.79], [1.33, 2.27, 16.03], [-1.28, 12.58, 16.05], [-1.3, 8.91, 17.58], [1.36, 6.0, 17.45], [0.02, 3.74, 17.61], [2.55, 3.72, 17.87], [-3.93, 8.51, 18.3], [3.9, 6.48, 18.2], [-1.28, 1.92, 7.28], [1.28, 12.97, 7.28], [-1.27, 4.53, 7.18], [1.26, 10.36, 7.18], [-1.27, 6.5, 8.76], [1.27, 8.38, 8.76], [-0.0, 11.16, 9.33], [-2.55, 3.72, 9.32], [-3.83, 5.99, 9.71], [3.83, 8.89, 9.71], [-1.28, 5.18, 11.09], [1.28, 9.69, 11.09], [5.1, 7.44, 11.48], [-2.55, 7.44, 11.48], [1.28, 12.09, 12.0], [-1.28, 2.79, 12.0], [-1.3, 5.58, 13.6], [1.29, 9.32, 13.62], [3.85, 8.24, 13.59], [-3.83, 6.63, 13.61], [-1.26, 2.81, 15.14], [1.24, 12.08, 15.21], [-0.01, 7.44, 15.78], [2.56, 7.44, 15.68], [1.35, 9.73, 16.15], [-1.39, 5.17, 16.1], [3.73, 8.91, 17.48], [-3.77, 5.96, 17.59], [0.03, 11.14, 17.93], [-2.48, 3.7, 18.24], [1.18, 8.38, 18.37], [-1.11, 6.34, 18.38], [-0.74, 13.46, 31.22], [-3.57, 6.21, 30.81], [4.71, 7.62, 30.79], [3.83, 8.26, 29.16], [-0.66, 13.39, 28.8], [2.52, 7.35, 28.46], [-4.33, 6.78, 27.06], [3.95, 8.18, 26.7], [-0.51, 13.29, 26.35], [3.69, 6.51, 24.95], [-4.18, 6.67, 24.62], [4.1, 8.07, 24.25], [0.66, 12.44, 22.86], [3.84, 6.42, 22.54], [-4.05, 6.57, 22.18], [0.15, 14.65, 20.59], [0.73, 12.4, 20.45], [3.9, 6.27, 20.3], [-4.15, 8.5, 31.22], [-1.87, 8.69, 30.81], [1.3, 2.66, 30.79], [0.43, 3.3, 29.16], [-4.06, 8.43, 28.8], [-0.88, 2.39, 28.46], [-2.63, 9.26, 27.06], [0.55, 3.22, 26.7], [-3.92, 8.33, 26.35], [0.29, 1.55, 24.95], [-2.47, 9.15, 24.61], [0.7, 3.11, 24.23], [-2.75, 7.49, 22.88], [0.43, 1.45, 22.54], [-2.34, 9.07, 22.17], [-3.24, 9.71, 20.67], [-2.63, 7.41, 20.56], [0.52, 1.38, 20.3], [1.81, 9.74, 31.22], [-1.02, 2.49, 30.81], [2.15, 11.34, 30.79], [1.28, 11.98, 29.16], [1.89, 9.67, 28.8], [-0.03, 11.07, 28.46], [-1.78, 3.06, 27.06], [1.4, 11.9, 26.7], [2.04, 9.57, 26.35], [1.14, 10.23, 24.95], [-1.62, 2.95, 24.58], [1.56, 11.78, 24.25], [3.2, 8.73, 22.81], [1.29, 10.13, 22.45], [-1.51, 2.85, 22.11], [-2.42, 3.53, 20.65], [3.35, 8.66, 20.34], [1.37, 10.09, 19.92], [-2.44, 10.98, 31.22], [-0.17, 11.17, 30.81], [3.0, 5.14, 30.79], [2.13, 5.78, 29.16], [-2.36, 10.91, 28.8], [0.82, 4.87, 28.46], [-0.93, 11.74, 27.06], [2.25, 5.7, 26.7], [-2.21, 10.81, 26.35], [1.99, 4.03, 24.95], [-0.78, 11.63, 24.61], [2.4, 5.59, 24.24], [-1.03, 9.97, 22.85], [2.14, 3.93, 22.51], [-0.63, 11.52, 22.18], [-1.48, 12.15, 19.58], [-0.96, 9.92, 20.4], [2.25, 3.84, 20.13], [-1.59, 4.78, 31.22], [0.68, 4.97, 30.81], [-1.25, 6.38, 30.79], [-2.12, 7.02, 29.16], [-1.51, 4.71, 28.8], [-3.43, 6.11, 28.46], [-0.08, 5.54, 27.06], [-2.0, 6.94, 26.7], [-1.36, 4.61, 26.35], [-2.26, 5.27, 24.95], [0.08, 5.43, 24.58], [-1.84, 6.83, 24.25], [-0.2, 3.77, 22.81], [-2.11, 5.16, 22.49], [0.22, 5.34, 22.11], [-0.7, 6.01, 20.71], [-0.08, 3.68, 20.42], [-2.02, 5.11, 20.08], [0.11, 7.26, 31.22], [2.38, 7.45, 30.81], [0.45, 8.86, 30.79], [-0.42, 9.5, 29.16], [0.19, 7.19, 28.8], [-1.73, 8.59, 28.46], [1.62, 8.02, 27.06], [-0.3, 9.42, 26.7], [0.34, 7.09, 26.35], [-0.56, 7.75, 24.95], [1.78, 7.91, 24.58], [-0.14, 9.31, 24.25], [1.52, 6.24, 22.79], [-0.4, 7.65, 22.49], [1.92, 7.81, 22.08], [1.01, 8.49, 20.67], [1.64, 6.11, 20.31], [-0.29, 7.58, 20.07]], "relaxed_positions_A": [[-1.28, 9.36, 7.28], [1.28, 5.53, 7.28], [-1.27, 11.97, 7.18], [1.26, 2.92, 7.18], [3.83, 6.5, 8.76], [-3.83, 8.38, 8.76], [-0.0, 3.72, 9.33], [2.55, 3.72, 9.32], [1.28, 5.99, 9.71], [-1.28, 8.89, 9.71], [-1.28, 12.62, 11.09], [1.28, 2.25, 11.09], [-0.0, 7.44, 11.48], [2.55, 7.44, 11.48], [1.28, 4.65, 12.0], [-1.28, 10.23, 12.0], [3.82, 5.58, 13.6], [-3.8, 9.29, 13.59], [-1.26, 8.23, 13.62], [1.24, 6.65, 13.61], [-1.24, 10.23, 15.19], [1.24, 4.64, 15.16], [-5.11, 7.46, 15.8], [-2.56, 7.44, 15.8], [1.34, 2.28, 16.05], [-1.31, 12.58, 16.07], [-1.31, 8.93, 17.58], [1.35, 6.0, 17.5], [0.02, 3.77, 17.63], [2.52, 3.73, 17.94], [-3.87, 8.5, 18.31], [3.87, 6.48, 18.23], [-1.28, 1.92, 7.28], [1.28, 12.97, 7.28], [-1.27, 4.53, 7.18], [1.26, 10.36, 7.18], [-1.27, 6.5, 8.76], [1.27, 8.38, 8.76], [-0.0, 11.16, 9.33], [-2.55, 3.72, 9.32], [-3.83, 5.99, 9.71], [3.83, 8.89, 9.71], [-1.28, 5.18, 11.09], [1.28, 9.69, 11.09], [5.1, 7.44, 11.48], [-2.55, 7.44, 11.48], [1.28, 12.09, 12.0], [-1.28, 2.79, 12.0], [-1.31, 5.57, 13.61], [1.29, 9.32, 13.64], [3.85, 8.25, 13.61], [-3.85, 6.63, 13.63], [-1.26, 2.81, 15.17], [1.22, 12.09, 15.23], [-0.01, 7.43, 15.82], [2.55, 7.45, 15.71], [1.34, 9.73, 16.18], [-1.41, 5.17, 16.12], [3.7, 8.92, 17.52], [-3.76, 5.96, 17.6], [0.01, 11.16, 17.98], [-2.48, 3.7, 18.27], [1.18, 8.39, 18.39], [-1.16, 6.38, 18.4], [-0.72, 13.46, 31.29], [-3.55, 6.21, 30.88], [4.73, 7.62, 30.86], [3.86, 8.26, 29.23], [-0.63, 13.39, 28.87], [2.55, 7.35, 28.53], [-4.31, 6.78, 27.13], [3.98, 8.18, 26.77], [-0.48, 13.29, 26.42], [3.72, 6.51, 25.02], [-4.16, 6.66, 24.69], [4.12, 8.07, 24.3], [0.66, 12.43, 22.91], [3.84, 6.4, 22.6], [-4.05, 6.56, 22.25], [0.14, 14.66, 20.67], [0.73, 12.41, 20.51], [3.89, 6.28, 20.35], [-4.12, 8.5, 31.29], [-1.85, 8.69, 30.88], [1.33, 2.66, 30.86], [0.46, 3.3, 29.23], [-4.03, 8.43, 28.87], [-0.85, 2.39, 28.53], [-2.6, 9.26, 27.13], [0.58, 3.22, 26.77], [-3.89, 8.33, 26.42], [0.32, 1.55, 25.02], [-2.45, 9.14, 24.68], [0.73, 3.11, 24.29], [-2.74, 7.48, 22.93], [0.44, 1.44, 22.59], [-2.33, 9.07, 22.23], [-3.23, 9.71, 20.71], [-2.64, 7.41, 20.65], [0.53, 1.37, 20.32], [1.84, 9.74, 31.29], [-1.0, 2.49, 30.88], [2.18, 11.34, 30.86], [1.31, 11.98, 29.23], [1.92, 9.67, 28.87], [-0.0, 11.07, 28.53], [-1.75, 3.06, 27.13], [1.43, 11.9, 26.77], [2.07, 9.57, 26.42], [1.17, 10.23, 25.02], [-1.61, 2.94, 24.66], [1.58, 11.78, 24.31], [3.22, 8.72, 22.87], [1.3, 10.12, 22.49], [-1.5, 2.85, 22.16], [-2.42, 3.53, 20.69], [3.35, 8.65, 20.41], [1.36, 10.09, 19.97], [-2.42, 10.98, 31.29], [-0.14, 11.17, 30.88], [3.03, 5.14, 30.86], [2.16, 5.78, 29.23], [-2.33, 10.91, 28.87], [0.85, 4.87, 28.53], [-0.9, 11.74, 27.13], [2.28, 5.7, 26.77], [-2.19, 10.81, 26.42], [2.02, 4.03, 25.02], [-0.76, 11.62, 24.68], [2.42, 5.59, 24.3], [-1.03, 9.97, 22.9], [2.16, 3.93, 22.58], [-0.63, 11.52, 22.24], [-1.48, 12.15, 19.63], [-0.96, 9.89, 20.46], [2.26, 3.85, 20.21], [-1.57, 4.78, 31.29], [0.71, 4.97, 30.88], [-1.22, 6.38, 30.86], [-2.09, 7.02, 29.23], [-1.48, 4.71, 28.87], [-3.4, 6.11, 28.53], [-0.05, 5.54, 27.13], [-1.97, 6.94, 26.77], [-1.34, 4.61, 26.42], [-2.23, 5.27, 25.02], [0.09, 5.42, 24.66], [-1.82, 6.82, 24.3], [-0.19, 3.76, 22.86], [-2.1, 5.14, 22.56], [0.23, 5.33, 22.17], [-0.71, 6.01, 20.75], [-0.07, 3.67, 20.45], [-2.03, 5.11, 20.12], [0.14, 7.26, 31.29], [2.41, 7.45, 30.88], [0.48, 8.86, 30.86], [-0.39, 9.5, 29.23], [0.22, 7.19, 28.87], [-1.7, 8.59, 28.53], [1.65, 8.02, 27.13], [-0.27, 9.42, 26.77], [0.37, 7.09, 26.42], [-0.53, 7.75, 25.02], [1.8, 7.91, 24.65], [-0.12, 9.3, 24.3], [1.53, 6.23, 22.85], [-0.4, 7.64, 22.56], [1.93, 7.81, 22.14], [1.01, 8.49, 20.72], [1.64, 6.11, 20.37], [-0.3, 7.58, 20.13]], "largest_force_eV_per_A": 0.036}, "run_times": ["structure search with the learned potential PET-MAD and D3 (172 atoms): 351 s on 16 vCPUs (AMD EPYC).", "r²SCAN+rVV10 relaxation of a slab in our DFT code, 7 runs (64 to 172 atoms): 30 to 429 s each on 16 vCPUs (AMD EPYC, Intel Xeon).", "r²SCAN+rVV10 single point of a slab in our DFT code, 7 runs (64 to 172 atoms): 26 to 365 s each on 16 vCPUs (AMD EPYC)."]}